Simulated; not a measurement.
{"material": "amorphous SiO₂/largely crystalline HfO₂ with an oxide layer of 50% B and 50% Lu", "family": "dipole layers between amorphous silica and largely crystalline hafnia", "design": {"dopant": "B", "codopant": "Lu", "share": 50}, "added_cations_1e14_per_cm2": {"B": 3.63, "Lu": 3.63}, "method": "Learned potentials made this structure. NEP89 quenched the two films, and PET-MAD relaxed them, and then, with every mass set to 25 u, melted the middle of the stack at 5000 K, held it at 3200 K for 4.5 ps, cooled it to 1400 K in 9 ps and then to 100 K, and relaxed it. r²SCAN at 500 eV (PAW, Γ point, dipole correction) then relaxed it for up to 12 steps, towards 0.12 eV/Å. Atoms tagged 0 stayed where the potentials put them, and those tagged 2 moved as one body. The undoped stacks' and crystalline oxides' values were calculated beforehand in the DFT code, with the same PAW files. A threshold shift is the vacuum step of a blank, which is the same stack with a layer of HfO₂, less this stack's.", "check_against_measurements": "This method missed its check: for six elements, differences between mean shifts were 0.32 V off, where 0.25 was allowed and predicting no change gives 0.44. That supports a large change's direction, and not its size. The other quantities are unchecked. No measured shift was compared for B. No measured shift was compared for Lu.", "limits": "There is no silicon channel, gate metal or fixed charge, and the layer was put at the interface by hand. The potentials have no explicit long-range electrostatics. PET-MAD's energies favour large dipoles more than r²SCAN's do, so it probably exaggerates differences between layers. The slab's free faces can set its gap. The melt's height is fixed by an assumed volume for each oxide, which the added thickness mostly repeats.", "note": "This is one small glass. Its step scatters from glass to glass by 0.6 to 1.2 V, depending on the layer, so only the mean of many is a prediction. A state's shares are as the DFT code divides it among the atoms, and another division would give other shares.", "zero_of_the_shifts": "The blank only adds HfO₂ to HfO₂, which should shift nothing, yet its vacuum step lies 0.26 ± 0.05 V from that of the stack with no layer, for an unknown cause. So the zero of these shifts is unsure by about that much, and those from the blank were mostly more negative than the measured ones. This layer's mean shift is negative from the blank and positive from the stack with no layer, so the calculation doesn't show which way it moves a threshold.", "threshold_shift_of_all_cells_V": {"mean": -0.141, "standard_error": 0.079, "cells": 125, "mean_from_the_stack_with_no_layer": 0.133}, "r2SCAN": {"vacuum_step_hafnia_less_silica_eV": -1.627, "slab_gap_eV": 4.404, "highest_filled_state_shares": {"Si": 0.0, "O": 0.94, "Hf": 0.04, "Lu": 0.02, "B": 0.0}, "lowest_empty_state_shares": {"Si": 0.0, "O": 0.4, "Hf": 0.59, "Lu": 0.0, "B": 0.0}, "threshold_shift_V": -0.305, "largest_force_left_eV_per_angstrom": 1.818, "dopants": {"B": {"effective_coordination_number": 2.96, "oxygen_bond_angstrom": 1.383, "share_of_its_oxygens_on_Si": 0.27, "share_of_its_oxygens_on_Hf": 0.55}, "Lu": {"effective_coordination_number": 4.57, "oxygen_bond_angstrom": 2.182, "share_of_its_oxygens_on_Si": 0.38, "share_of_its_oxygens_on_Hf": 0.54}}, "Si_O_Si_bridges": 43, "oxygens_on_one_Si": 10, "O_O_bonds": 0}, "structure_from_the_learned_potentials": {"cell_angstrom": [10.5, 10.5, 29.0], "elements": "Si O O O O Si Si O O O Si O Si O O Si Si O Si Si O O O O O O O Si O O Si O O O O O O O Si O Si Si O O Si O Si O O O O Si O O O O Si O O O Si O O Si O O Si O O Si Si Si O Hf Hf O O O O O O O O Hf O Hf O O O O O Hf O Hf O Hf O O O O O Hf Hf O O Hf Hf O O O O O Hf Hf O O O O Hf Hf O O O O Hf Hf O O O O Hf Hf O O Hf Hf O Hf Hf O O O Hf O Lu O O O O O O B O O B Lu B B O O Lu O Lu O", "tags": "00000101101101110010101010110010110000110110010101101101111000011010010022122212111111222121212112212111221211122211112212211211122222211221221111111111111111111111", "positions_angstrom": [[2.89, 8.423, 5.886], [7.888, 6.806, 6.234], [8.286, 2.009, 7.212], [9.665, 8.575, 5.738], [4.387, 8.602, 5.31], [8.936, 1.534, 12.594], [6.776, 9.222, 8.767], [4.13, 3.422, 9.933], [0.497, 5.052, 13.293], [8.072, 8.752, 7.903], [9.981, 7.97, 16.226], [10.319, 5.922, 10.794], [1.938, 3.24, 6.953], [7.28, 10.473, 9.665], [6.905, 1.201, 18.018], [9.26, 5.043, 9.929], [1.843, 8.073, 8.427], [3.144, 2.26, 6.473], [0.466, 5.394, 14.91], [1.388, 6.0, 6.427], [6.126, 2.02, 10.633], [4.971, 0.527, 5.72], [9.269, 9.183, 15.43], [1.742, 9.541, 5.528], [9.923, 3.577, 9.79], [8.966, 5.626, 8.422], [7.961, 4.913, 10.92], [7.577, 4.396, 12.404], [0.643, 9.047, 7.886], [0.4, 2.81, 6.648], [0.076, 2.118, 10.074], [2.182, 4.626, 6.19], [3.986, 7.945, 11.488], [9.647, 4.722, 15.59], [7.006, 9.18, 5.475], [5.868, 2.868, 6.165], [1.496, 6.551, 7.959], [10.315, 5.756, 6.13], [2.416, 8.277, 11.545], [6.143, 8.148, 9.814], [8.16, 8.385, 6.309], [6.623, 0.542, 11.046], [8.462, 3.075, 12.847], [10.125, 0.452, 6.258], [8.85, 5.644, 6.798], [1.635, 2.192, 10.578], [0.329, 9.528, 6.348], [1.957, 8.318, 9.985], [4.987, 1.571, 8.224], [7.601, 0.635, 12.33], [1.694, 7.004, 12.247], [9.874, 1.693, 7.23], [9.757, 1.387, 11.218], [5.44, 10.044, 11.482], [2.157, 7.042, 5.45], [6.396, 7.684, 12.413], [5.524, 8.403, 11.315], [2.104, 4.682, 11.05], [0.276, 7.086, 15.115], [5.635, 9.435, 7.64], [4.702, 1.822, 6.632], [6.578, 3.609, 8.526], [3.113, 8.473, 7.503], [1.026, 5.608, 11.849], [9.838, 0.902, 13.738], [1.97, 3.516, 8.538], [2.516, 3.472, 10.057], [10.328, 1.296, 8.714], [8.047, 4.34, 6.334], [5.455, 2.691, 9.332], [7.188, 3.207, 7.056], [5.518, 9.542, 6.027], [3.533, 2.075, 21.862], [0.032, 0.605, 23.255], [0.102, 9.801, 19.569], [7.028, 2.075, 21.867], [5.278, 4.562, 23.632], [5.283, 7.004, 23.683], [5.191, 8.637, 20.053], [5.284, 9.812, 23.628], [5.226, 0.624, 19.785], [4.159, 4.156, 14.017], [8.836, 8.812, 20.031], [3.49, 9.952, 19.531], [5.255, 5.986, 19.883], [0.152, 4.684, 19.603], [0.029, 4.603, 21.675], [0.027, 7.326, 21.87], [0.038, 9.854, 21.671], [9.031, 0.703, 19.248], [1.785, 9.809, 23.626], [3.899, 5.208, 15.772], [3.53, 4.604, 21.676], [3.457, 4.993, 19.47], [0.03, 2.078, 21.869], [5.352, 7.5, 18.42], [1.797, 8.714, 19.999], [3.531, 7.324, 21.872], [8.778, 4.562, 23.63], [7.468, 3.95, 17.73], [7.035, 7.322, 21.864], [5.051, 2.094, 18.338], [8.7, 2.352, 18.052], [1.684, 5.856, 19.337], [1.785, 1.751, 23.678], [3.533, 0.605, 23.253], [7.757, 4.049, 15.526], [8.777, 7.007, 23.69], [6.157, 8.621, 15.463], [7.108, 6.479, 18.295], [8.671, 3.476, 19.996], [3.537, 9.849, 21.672], [7.031, 5.856, 23.259], [8.779, 3.192, 22.157], [5.449, 3.43, 19.85], [3.913, 8.824, 17.762], [3.354, 3.445, 18.175], [1.703, 0.714, 19.899], [7.03, 0.607, 23.258], [8.78, 8.442, 22.155], [6.83, 9.092, 17.967], [1.778, 4.559, 23.631], [8.785, 9.815, 23.623], [4.076, 7.036, 15.004], [6.991, 4.811, 19.574], [1.78, 8.44, 22.154], [1.769, 9.846, 15.652], [0.454, 8.729, 17.36], [7.789, 5.324, 13.724], [5.278, 1.756, 23.685], [5.28, 3.194, 22.157], [5.284, 8.44, 22.156], [1.774, 7.001, 23.684], [7.031, 9.852, 21.674], [0.026, 5.855, 23.26], [7.149, 10.201, 19.552], [1.764, 3.402, 20.099], [1.781, 3.193, 22.155], [3.528, 5.854, 23.262], [9.108, 5.969, 19.205], [8.779, 1.755, 23.684], [7.032, 4.6, 21.676], [1.809, 2.098, 18.49], [4.079, 5.994, 17.698], [4.093, 9.146, 15.692], [6.096, 5.223, 15.707], [5.384, 0.612, 15.417], [8.321, 2.128, 16.07], [0.708, 0.5, 17.545], [6.029, 2.668, 14.282], [8.97, 7.08, 17.06], [5.307, 3.667, 13.555], [3.429, 0.906, 17.994], [5.954, 4.133, 12.434], [8.457, 6.593, 18.195], [7.316, 10.235, 16.132], [5.419, 1.978, 15.37], [1.042, 9.917, 16.809], [0.094, 3.227, 18.113], [1.92, 9.507, 12.447], [0.475, 9.738, 13.916], [5.029, 2.762, 16.391], [6.205, 6.893, 14.299], [1.876, 5.026, 15.609]]}, "structure_after_r2SCAN": {"cell_angstrom": [10.5, 10.5, 29.0], "elements": "Si O O O O Si Si O O O Si O Si O O Si Si O Si Si O O O O O O O Si O O Si O O O O O O O Si O Si Si O O Si O Si O O O O Si O O O O Si O O O Si O O Si O O Si O O Si Si Si O Hf Hf O O O O O O O O Hf O Hf O O O O O Hf O Hf O Hf O O O O O Hf Hf O O Hf Hf O O O O O Hf Hf O O O O Hf Hf O O O O Hf Hf O O O O Hf Hf O O Hf Hf O Hf Hf O O O Hf O Lu O O O O O O B O O B Lu B B O O Lu O Lu O", "tags": "00000101101101110010101010110010110000110110010101101101111000011010010022122212111111222121212112212111221211122211112212211211122222211221221111111111111111111111", "positions_angstrom": [[2.89, 8.423, 5.886], [7.888, 6.806, 6.234], [8.286, 2.009, 7.212], [9.665, 8.575, 5.738], [4.387, 8.602, 5.31], [8.965, 1.301, 12.567], [6.776, 9.222, 8.767], [4.145, 3.475, 9.923], [0.665, 5.025, 13.244], [8.072, 8.752, 7.903], [10.53, 7.926, 16.209], [10.256, 5.958, 10.834], [1.938, 3.24, 6.953], [7.225, 10.523, 9.601], [7.653, 0.805, 17.675], [9.304, 5.014, 9.896], [1.843, 8.073, 8.427], [3.144, 2.26, 6.473], [0.672, 5.297, 14.872], [1.388, 6.0, 6.427], [6.106, 2.043, 10.642], [4.971, 0.527, 5.72], [9.516, 8.863, 15.358], [1.742, 9.541, 5.528], [10.097, 3.65, 9.632], [8.966, 5.626, 8.422], [8.05, 4.596, 10.883], [7.719, 4.192, 12.412], [0.643, 9.047, 7.886], [0.4, 2.81, 6.648], [0.124, 2.177, 10.031], [2.182, 4.626, 6.19], [4.09, 7.749, 11.418], [9.808, 4.722, 15.538], [7.006, 9.18, 5.475], [5.868, 2.868, 6.165], [1.496, 6.551, 7.959], [10.315, 5.756, 6.13], [2.575, 8.272, 11.454], [6.248, 8.122, 9.848], [8.16, 8.385, 6.309], [6.562, 0.538, 10.996], [8.433, 2.821, 13.098], [10.125, 0.452, 6.258], [8.85, 5.644, 6.798], [1.656, 2.281, 10.615], [0.329, 9.528, 6.348], [2.012, 8.289, 9.96], [4.987, 1.571, 8.224], [7.629, 0.465, 12.198], [1.59, 7.18, 12.233], [9.874, 1.693, 7.23], [9.703, 1.588, 11.172], [5.352, 10.037, 11.373], [2.157, 7.042, 5.45], [6.436, 7.862, 12.528], [5.574, 8.407, 11.319], [2.14, 4.848, 10.954], [0.732, 7.01, 15.068], [5.635, 9.435, 7.64], [4.702, 1.822, 6.632], [6.578, 3.609, 8.526], [3.113, 8.473, 7.503], [1.04, 5.691, 11.812], [9.89, 0.374, 13.478], [1.97, 3.516, 8.538], [2.531, 3.548, 10.047], [10.328, 1.296, 8.714], [8.047, 4.34, 6.334], [5.45, 2.705, 9.323], [7.188, 3.207, 7.056], [5.518, 9.542, 6.027], [4.205, 1.737, 21.485], [0.704, 0.266, 22.878], [0.767, 9.389, 19.261], [7.7, 1.736, 21.489], [5.949, 4.224, 23.255], [5.955, 6.665, 23.306], [5.846, 8.321, 19.623], [5.956, 9.473, 23.251], [5.931, 0.355, 19.387], [4.204, 3.746, 13.972], [9.454, 8.476, 19.717], [4.167, 9.706, 19.125], [5.969, 5.69, 19.374], [0.818, 4.402, 19.261], [0.701, 4.264, 21.298], [0.699, 6.988, 21.492], [0.709, 9.515, 21.294], [9.833, 0.302, 18.727], [2.457, 9.47, 23.249], [4.043, 4.89, 15.64], [4.202, 4.265, 21.299], [4.157, 4.719, 19.047], [0.702, 1.739, 21.492], [6.048, 7.278, 17.889], [2.5, 8.388, 19.67], [4.202, 6.985, 21.495], [9.45, 4.224, 23.253], [7.904, 3.489, 17.491], [7.707, 6.983, 21.486], [5.869, 1.828, 17.934], [9.463, 1.996, 17.648], [2.341, 5.559, 19.041], [2.456, 1.412, 23.301], [4.205, 0.266, 22.876], [8.057, 3.718, 15.404], [9.448, 6.668, 23.313], [6.416, 7.88, 15.704], [7.891, 6.185, 17.832], [9.342, 3.058, 19.621], [4.208, 9.51, 21.294], [7.703, 5.518, 22.882], [9.451, 2.854, 21.78], [5.988, 3.148, 19.509], [4.48, 8.65, 17.428], [4.066, 3.375, 17.434], [2.226, 0.338, 19.109], [7.701, 0.268, 22.88], [9.452, 8.104, 21.777], [7.594, 8.754, 17.709], [2.45, 4.22, 23.254], [9.456, 9.477, 23.246], [4.239, 6.639, 14.67], [7.642, 4.525, 19.225], [2.452, 8.101, 21.777], [2.218, 9.567, 15.06], [0.994, 9.097, 17.036], [8.123, 5.256, 13.548], [5.95, 1.417, 23.308], [5.951, 2.856, 21.78], [5.955, 8.102, 21.779], [2.446, 6.662, 23.307], [7.703, 9.514, 21.297], [0.698, 5.516, 22.883], [7.876, 9.908, 19.229], [2.519, 3.061, 19.644], [2.453, 2.854, 21.778], [4.199, 5.516, 22.885], [9.59, 5.625, 19.286], [9.45, 1.416, 23.307], [7.704, 4.261, 21.298], [2.505, 1.95, 17.884], [4.53, 5.94, 17.382], [4.365, 8.706, 15.313], [6.262, 4.716, 15.461], [5.699, -0.079, 14.874], [8.968, 1.925, 15.728], [1.384, 0.955, 16.444], [5.764, 1.95, 13.556], [10.16, 6.969, 17.462], [5.305, 3.268, 13.382], [4.186, 0.781, 17.637], [6.085, 4.102, 12.573], [9.197, 6.387, 18.21], [7.627, 9.774, 15.868], [5.785, 1.292, 14.77], [1.571, 10.134, 16.178], [0.728, 3.107, 17.732], [2.246, 9.611, 12.235], [0.686, 9.265, 13.544], [6.17, 2.032, 15.888], [6.371, 6.441, 14.073], [2.024, 4.78, 15.575]]}, "run_times": ["melt and quench of 2 cells with the learned potential PET-MAD, 64 runs (164 atoms): 3,859 to 5,714 s each on 4 vCPUs (AMD EPYC, Intel Xeon).", "r²SCAN relaxation, 127 runs (164 atoms): 118 to 786 s each on 16 vCPUs (AMD EPYC, Intel Xeon).", "HSE06 single point, 4 runs (164 atoms): 453 to 815 s each on 16 vCPUs (AMD EPYC, Intel Xeon)."]}